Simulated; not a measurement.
{"formula": "ScRhGa", "space_group": "P-62m", "property": "Bader charges", "method": {"name": "r²SCAN, with Bader's analysis of the density", "program": "our DFT code", "known_error": "In our tests on over 100 crystals, our DFT code's and VASP's mean charges of an element differed by 0.01 e in the median, and by about 0.3 e at most, in perchlorates, where our DFT code's match a calculation with all the electrons."}, "notes": ["Sites are numbered by element in the order of the structure's list, and are given only where an element's atoms differ by 0.05 e or more.", "A Bader charge is not an oxidation state: in a salt it's usually smaller, and in an alloy it also counts how the atoms share the space.", "Our own script averages the atoms' charges, and gives any maximum of the density on a bond between two like atoms of a non-metal or metalloid to those atoms.", "Electrons between the atoms, as in an electride, count as an atom's unless the density has a maximum there."], "caution": "The crystal's structure or ground state is in some doubt; see the notes after the results.", "structure": {"cell": {"a": 7.005, "c": 3.549}, "sites": [["Sc", "3f", 0.4026, 0, 0], ["Rh", "1a", 0, 0, 0], ["Rh", "2d", "1/3", "2/3", 0.5], ["Ga", "3g", 0.7372, 0, 0.5]], "relaxed_in": "r²SCAN", "starting_structure": "a calculated one from the Alexandria database"}, "values": {"mean_charges_e": {"Sc": 1.59, "Rh": -1.53, "Ga": -0.06}, "charges_of_unlike_sites_e": {"Rh1": -1.33, "Rh2": -1.63}, "mean_basin_volumes_Å3": {"Sc": 10.8, "Rh": 22.9, "Ga": 16.6}}, "ground_state": {"method": "r²SCAN", "program": "our DFT code", "energy_above_hull_meV_per_atom": 41, "magnetic_order": "none"}, "notes_on_the_results": {"notes": ["The remaining notes are on the crystal's structure and ground state.", "Another structure of this formula, one built by analogy with a form of YRhGa, in space group Pnma, lies 22 meV per atom below the crystal."]}, "run_times": {"this_property": ["Our DFT code, r²SCAN single point with Bader charges (9 atoms, 686 k-points): 29 s on 4 vCPUs (AMD EPYC)."]}}